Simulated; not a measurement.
{"formula": "K2Pu2TiS6", "space_group": "C2/m", "property": "band gap", "method": {"name": "HSE06, without phonons or spin–orbit coupling", "program": "dft", "known_error": "We have no test on such magnets, and in our tests on four magnetic dioxides of actinides HSE06 missed the measured gap by 0.3 eV on average."}, "notes": ["The least direct gap is taken within one spin.", "HSE06 with spin–orbit coupling isn't set up here for magnets.", "Spin–orbit coupling, which is left out, splits a partly filled f shell, and may change this gap markedly.", "Coordinates of k are in the reciprocal axes of the conventional cell.", "The remaining notes are on the crystal's structure and ground state.", "A partly filled 5f shell has several states in r²SCAN, and a calculation can end in one that is up to 0.1 eV per atom above the lowest, with another gap and another ranking of the magnetic orders.", "r²SCAN puts the filled 5f levels of plutonium too high and the empty ones too low, which can close a gap, and then makes its magnetic order unreliable.", "The ground state's two gaps alone don't show whether spin–orbit coupling has inverted the bands.", "r²SCAN+rVV10 can give a metal moments that are too large, or that the real one lacks, and can choose the wrong order."], "caution": "The crystal's structure or ground state is in some doubt; see the notes after the results.", "structure": {"cell": {"a": 6.858, "b": 11.571, "c": 7.693, "beta": 107.6}, "sites": [["K", "4g", 0, 0.1721, 0], ["Pu", "4h", 0, 0.3333, 0.5], ["Ti", "2c", 0, 0, 0.5], ["S", "4i", 0.232, 0, 0.308], ["S", "8j", 0.2197, 0.1517, 0.695]], "relaxed_in": "r²SCAN+rVV10", "starting_structure": "a calculated one from the Alexandria database"}, "values": {"band_gap_eV": 1.04, "gap_type": "indirect", "valence_top_at": "Γ", "conduction_bottom_at": "zone-boundary point k = (0, 1, 0)", "least_direct_gap_eV": 1.4, "least_direct_gap_at": "Γ", "band_gap_with_spin_orbit_eV": null}, "ground_state": {"method": "r²SCAN+rVV10", "program": "dft", "energy_above_hull_meV_per_atom": 48, "band_gap_eV": 0.0, "band_gap_with_spin_orbit_eV": 0.1, "magnetic_order": "ferromagnetic", "kind_of_order_is_decided_in_this_method": false}, "notes_on_the_results": {"notes": ["Both edges belong to the majority spin.", "The structure was relaxed as a metal's, since r²SCAN+rVV10 leaves it no gap.", "The remaining notes are on the crystal's structure and ground state.", "The ground state's moments on plutonium are the spins alone, without the orbital moments that spin–orbit coupling brings. The real moments on plutonium, and their order, may be quite different, or they may vanish.", "The magnetic order is undecided, since the lowest states are too close to rank with confidence.", "The ground state's bands, in r²SCAN+rVV10, touch or overlap only slightly, and that functional can close a real gap."]}, "run_times": {"this_property": ["HSE06 single point with band energies (11 atoms, 63 k-points, bands at 7 k-points, spin-polarised): 25 min on 16 vCPUs (Intel Xeon).", "HSE06 single point with band energies (11 atoms, 63 k-points, bands at 7 k-points, spin-polarised): 6.3 min on 32 vCPUs (Intel Xeon).", "PBEsol+U single point, 2 runs (11 atoms, 12 k-points, spin-polarised): 20 to 49 s each on 4 vCPUs (Intel Xeon).", "PBEsol+U search for the lowest filling of the orbitals (11 atoms, 12 k-points, spin-polarised, light settings): 48 s on 4 vCPUs (Intel Xeon).", "Together these used 10 vCPU-hours."]}}